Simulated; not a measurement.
{"formula": "ZnCr2Te4", "space_group": "Fd-3m", "property": "magnetocrystalline anisotropy and orbital moments", "method": {"name": "r²SCAN with spin–orbit coupling, by second variation with a local stand-in for r²SCAN's exchange–correlation kernel in the spins' response", "program": "dft", "known_error": "We haven't tested its orbital moments against measurements."}, "notes": ["Orbital moments are means over a site's atoms, within atomic spheres, in second variation, and positive where parallel to the atom's spin.", "The finest k-mesh has 125 points, with 198 empty bands and a smearing of 0.1 eV.", "The remaining notes are on the crystal's structure and ground state.", "r²SCAN+rVV10 can give a metal moments that are too large, or that the real one lacks, and can choose the wrong order."], "caution": "The crystal's structure or ground state is in some doubt; see the notes after the results.", "structure": {"origin_choice": 2, "cell": {"a": 11.343}, "sites": [["Zn", "8a", 0.125, 0.125, 0.125], ["Cr", "16d", 0.5, 0.5, 0.5], ["Te", "32e", 0.2592, 0.2592, 0.2592]], "relaxed_in": "r²SCAN+rVV10", "starting_structure": "a calculated one, made by putting other elements into a structure from the Materials Project or the Crystallography Open Database and relaxing it with the learned potential PET-OMat"}, "values": {"anisotropy_constant_MJ_per_m3": null, "spin_magnetisation_T": 0.38, "orbital_moments_μB": {"spins along a": {"Cr": 0.018, "Te": 0.008}}}, "ground_state": {"method": "r²SCAN+rVV10", "program": "dft", "energy_above_hull_meV_per_atom": 0, "magnetic_order": "ferromagnetic"}, "notes_on_the_results": {"notes": ["Spin–orbit coupling is added to the collinear state by second variation. In r²SCAN the spin moments within atomic spheres are Cr 3.11, Te −0.11 μB.", "The crystal and its order are cubic, so to second order in the coupling no direction is favoured. The fourth-order constant that is left isn't calculated. In a metal it is usually some hundredths of a MJ/m³, but can be much more where an atom has a large orbital moment.", "The remaining notes are on the crystal's structure and ground state.", "The ground state's bands, in r²SCAN+rVV10, touch or overlap only slightly, and that functional can close a real gap.", "Spin–orbit coupling takes the ground state's density of states at the Fermi level from 0.02 to 0.11 per eV per atom."]}, "run_times": {"this_property": ["r²SCAN single point with force-theorem magnetic anisotropy (14 atoms, 5×5×5 k-mesh, spin-polarised): 88 s on 4 vCPUs (AMD EPYC)."]}}